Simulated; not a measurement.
{"formula": "Cs2NaInBi2", "space_group": "Ibam", "property": "orbital make-up of the electronic states", "method": {"name": "r²SCAN+rVV10, with Löwdin's projections of the states", "program": "our DFT code", "known_error": "In our tests on 61 crystals, our DFT code and VASP agreed within 0.05 eV on a centre and 1 point on a share nine times in ten, but another choice of orbitals often changes a share by 10 to 60% of itself, and typically moves a centre by 0.1 eV, or by 0.3 for an early metal's d and 0.7 for a metal's p."}, "notes": ["Our DFT code projects the states on free atoms' orbitals, made orthogonal by Löwdin's method, and our own script averages over energy, so counts and shares are approximate.", "A shell's centre is the mean energy of the middle 80% of its filled states, over all its element's atoms, and its marks are the means around their 10% and 90% points. Its count includes its share of the bonds, so a formally empty shell has one too.", "Energies are from the valence-band top, and states are counted down to −17 eV. A shell may have gaps between its marks, so its centre is a mean and needn't be a level. Weight in a distant band can pull a mark far out, and the centre too.", "The shares of the highest filled and the lowest empty state are means over any states that are degenerate with them. Those within 0.3 eV can differ, since a flatter band nearby can outweigh that state.", "The rest of the states lies in shells that aren't named, such as most elements' outer s, or in no orbital, as between the atoms. At the lowest empty state it is so large that the named shells are a poor description. Most metals' empty p shells aren't projected on, so their neighbours' counts and shares take in part of that weight.", "The empty d shell of Cs isn't projected on, so the other atoms' shares take in part of that weight.", "These states are calculated without spin–orbit coupling, which would split Bi 6p, Cs 5p and In 5p, and could mix or swap the make-up of the band edges.", "The remaining notes are on the crystal's structure and ground state.", "The ground state's two gaps alone don't show whether spin–orbit coupling has inverted the bands.", "Without spin–orbit coupling, the gap in r²SCAN+rVV10 of a compound of Pb, Bi or Po can be far wider than the real one, as it is in PbTe and Bi₂Te₃.", "With spin–orbit coupling a gap in r²SCAN+rVV10 is usually too narrow, unless the bands are inverted, so it needn't be nearer the real one than the gap without."], "values": {"filled_shells": {"Cs 5p": {"electrons_per_atom": 6.0, "centre_eV": -9.68, "lower_mark_eV": -10.1, "upper_mark_eV": -9.4}, "In 5s": {"electrons_per_atom": 1.2, "centre_eV": -5.11, "lower_mark_eV": -9.1, "upper_mark_eV": -4.7}, "In 5p": {"electrons_per_atom": 1.9, "centre_eV": null, "lower_mark_eV": null, "upper_mark_eV": -1.1}, "Bi 6s": {"electrons_per_atom": 1.7, "centre_eV": -10.12, "lower_mark_eV": -10.9, "upper_mark_eV": -7.7}, "Bi 6p": {"electrons_per_atom": 4.1, "centre_eV": -1.28, "lower_mark_eV": -3.7, "upper_mark_eV": -0.4}}, "shares_within_0.3_eV_of_the_valence_band_top_percent": {"Bi 6p": 93, "In 5p": 1, "the rest": 6}, "shares_within_0.3_eV_of_the_conduction_band_bottom_percent": {"Bi 6p": 34, "In 5s": 28, "Bi 6s": 3, "In 5p": 1, "the rest": 35}, "shares_of_the_highest_filled_state_percent": {"Bi 6p": 96, "the rest": 4}, "shares_of_the_lowest_empty_state_percent": {"Bi 6s": 21, "Bi 6p": 13, "In 5s": 5, "the rest": 61}}, "structure": {"cell": {"a": 7.504, "b": 17.389, "c": 7.456}, "sites": [["Cs", "8j", 0.2362, 0.17, 0], ["Na", "4a", 0, 0, 0.25], ["In", "4b", 0.5, 0, 0.25], ["Bi", "8j", 0.2207, 0.4041, 0]], "relaxed_in": "r²SCAN+rVV10", "starting_structure": "a calculated one from the Alexandria database"}, "ground_state": {"method": "r²SCAN+rVV10", "program": "our DFT code", "energy_above_hull_meV_per_atom": 0, "magnetic_order": "none"}, "notes_on_the_results": {"notes": ["Part of In 5p lies far down, among the s bands, which pull its lower mark down to −10.4 eV, and can pull its centre too, which comes out at −3.37 eV, so neither is given as a value.", "The highest energy at which Cs 5p holds most of the states is −9.30 eV, and the next band begins 4.35 eV above that."]}, "run_times": {"this_property": ["Our DFT code, r²SCAN+rVV10 single point with density of states (12 atoms, 5×5×5 k-mesh, 8×8×8 k-mesh for the density of states): 39 s on 16 vCPUs (Intel Xeon)."]}}